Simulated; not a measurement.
{"formula": "Cs5TcO4Cl2", "space_group": "Amm2", "property": "band gap", "method": {"name": "HSE06, without phonons or spin–orbit coupling", "program": "dft", "known_error": "In our one test on a magnet of a 4d or 5d metal HSE06's gap was about 2 eV wider than the measured one, and in 44 magnetic insulators of 3d metals it missed by 0.7 eV on average."}, "notes": ["Whether the gap is direct is judged in the zone of the magnetic cell, which is twice as large as the crystal's primitive cell and folds its bands.", "Excitations within a partly filled d shell can absorb light far below this gap.", "The remaining notes are on the crystal's structure and ground state.", "r²SCAN+rVV10 can choose the wrong magnetic order, or give one to a crystal that really has none."], "caution": "The crystal's structure or ground state is in some doubt; see the notes after the results.", "structure": {"cell": {"a": 9.205, "b": 10.589, "c": 7.094}, "sites": [["Cs", "2a", 0, 0, 0], ["Cs", "8f", 0.2949, 0.1825, 0.368], ["Tc", "2b", 0.5, 0, 0.8707], ["O", "4c", 0.3387, 0, 0.0212], ["O", "4e", 0.5, 0.1354, 0.7062], ["Cl", "4d", 0, 0.1904, 0.6342]], "relaxed_in": "r²SCAN+rVV10", "starting_structure": "a calculated one from the Alexandria database"}, "values": {"band_gap_eV": 2.71, "gap_type": "indirect", "least_direct_gap_eV": 2.78}, "ground_state": {"method": "r²SCAN+rVV10", "program": "dft", "energy_above_hull_meV_per_atom": 80, "band_gap_eV": 1.54, "magnetic_order": "antiferromagnetic", "kind_of_order_is_decided_in_this_method": false}, "notes_on_the_results": {"notes": ["The remaining notes are on the crystal's structure and ground state.", "The crystal's relaxation moved far from the starting structure.", "The magnetic order is undecided, since the lowest states are too close to rank with confidence."]}, "run_times": {"this_property": ["HSE06 single point with band energies (24 atoms, 18 k-points, bands at 8 k-points, spin-polarised): 2.1 min on 32 vCPUs (Intel Xeon)."]}}